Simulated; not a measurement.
{"formula": "Cs2Hg3I8·H2O", "space_group": "Cm", "property": "surface energy and band edges", "of": {"face": "(0 0 1)", "terminations": ["half a plane of I, with 2 I at 2.28 Å beneath it as cut", "half a plane of I, with 2 I at 0.86 Å beneath it as cut"]}, "method": {"name": "r²SCAN+rVV10 on a slab", "program": "dft"}, "notes": ["The cut leaves half of one plane on each side, and a face that ends in a whole plane can have very different values.", "The cut breaks 6.2 Cs–I (3.94 to 4.16 Å) and 0.6 Hg–I (2.72 Å) bonds per nm², for the two new faces together.", "The slab's two sides differ, so its energy and stress are their means, and any pair of numbers is in the order of the terminations.", "The slab is bare and stoichiometric. A learned potential (PET-OMat) chose its cut.", "The values leave out spin–orbit coupling.", "The remaining notes are on the crystal's structure and ground state.", "The gap of a halide in r²SCAN+rVV10 is typically 25 to 35% too narrow, by our tests.", "With spin–orbit coupling a gap in r²SCAN+rVV10 is usually too narrow, so it needn't be nearer the real one than the gap without."], "caution": "Some of these results are doubtful; see the notes after them.", "structure": {"cell": {"a": 7.401, "b": 21.71, "c": 7.627, "beta": 107.65}, "sites": [["Cs", "4b", 0, 0.1235, 0], ["Hg", "2a", 0.2378, 0, 0.5642], ["Hg", "4b", 0.3556, 0.1955, 0.6394], ["O", "2a", 0.8173, 0, 0.8069], ["H", "2a", 0.6923, 0, 0.8232], ["H", "2a", 0.7929, 0, 0.6747], ["I", "2a", 0.3709, 0, 0.9392], ["I", "2a", 0.8806, 0, 0.3261], ["I", "4b", 0.0091, 0.3045, 1.0119], ["I", "4b", 0.4544, 0.0976, 0.444], ["I", "4b", 0.4495, 0.3103, 0.4946]], "relaxed_in": "r²SCAN+rVV10", "starting_structure": "a measured one from the Crystallography Open Database", "slab": {"atoms": 96, "thickness_A": 21.8, "surface_cell": {"a": 11.47, "b": 14.8, "gamma": 71.2}}}, "values": {"mean_surface_energy_J_per_m2": null, "ionisation_energy_eV": null, "electron_affinity_eV": null}, "ground_state": {"method": "r²SCAN+rVV10", "program": "dft", "energy_above_hull_meV_per_atom": 0, "magnetic_order": "none"}, "notes_on_the_results": {"notes": ["As cut, the slab has an electric field inside, from a polar cut or from charge that passes between its sides, and it wasn't relaxed. Another termination of this face needn't have one. Such a field tilts a slab's levels, and makes its energy depend on its thickness. So its figures are unreliable, and none is given as a value."], "on_the_method": {"known_error": "None applies, since it gives no value."}}, "run_times": {"this_property": ["The learned potential PET-OMat, first guess at the structure, which DFT may not use (16 atoms): 8 s on 4 vCPUs (AMD EPYC).", "The learned potential PET-OMat, screening and relaxations of candidate slabs, 5 runs (at most 128 atoms): from 85 s (1 face) to 6.7 min (14 faces) on 16 vCPUs, summing to 15 min.", "r²SCAN+rVV10 single point, 19 runs: from 23 s (32 atoms, 16 k-points) to 16 min (96 atoms, 20 k-points, cell with vacuum) on 16 vCPUs (Intel Xeon), summing to 74 min.", "r²SCAN+rVV10 single point, 7 runs (16 atoms): from 30 s (24 k-points) to 83 s (28 k-points) on 4 vCPUs (Intel Xeon), summing to 6.9 min.", "r²SCAN+rVV10 relaxation in a fixed cell, 2 runs (9 k-points, cell with vacuum): 28 s (16 atoms, 8 steps) and 60 s (32 atoms, 7 steps) on 16 vCPUs (Intel Xeon).", "r²SCAN+rVV10 single point with band energies (32 atoms, 9 k-points, bands at 20 k-points, cell with vacuum): 78 s on 16 vCPUs (Intel Xeon).", "r²SCAN+rVV10 single point with band energies, 2 runs (16 atoms, bands at 1 k-point): 21 s (15 k-points) and 52 s (20 k-points) on 4 vCPUs (Intel Xeon).", "HSE06 single point with band energies (16 atoms, 20 k-points, bands at 2 k-points): 46 s on 32 vCPUs (Intel Xeon).", "HSE06 single point (16 atoms, 4 k-points, cell with vacuum): 34 s on 16 vCPUs (Intel Xeon).", "Together these used 26 vCPU-hours.", "These runs were for 9 cuts of its faces together."]}}